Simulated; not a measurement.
{"formula": "La2In3Al2", "space_group": "C2/m", "property": "Bader charges", "method": {"name": "r²SCAN, with Bader's analysis of the density", "program": "our DFT code", "known_error": "In our tests on over 100 crystals, our DFT code's and VASP's mean charges of an element differed by 0.01 e in the median, and by about 0.3 e at most, in perchlorates, where our DFT code's match a calculation with all the electrons."}, "notes": ["A Bader charge is not an oxidation state: in a salt it's usually smaller, and in an alloy it also counts how the atoms share the space.", "Our own script averages the atoms' charges, and gives any maximum of the density on a bond between two like atoms of a non-metal or metalloid to those atoms.", "Electrons between the atoms, as in an electride, count as an atom's unless the density has a maximum there."], "values": {"mean_charges_e": {"La": 1.29, "In": -0.73, "Al": -0.19}, "mean_basin_volumes_Å3": {"La": 25.3, "In": 28.9, "Al": 21.9}}, "structure": {"cell": {"a": 11.294, "b": 4.544, "c": 7.525, "beta": 110.35}, "sites": [["La", "4i", 0.35, 0, 0.2137], ["In", "2a", 0, 0, 0], ["In", "4i", 0.1088, 0, 0.4374], ["Al", "4i", 0.3483, 0, 0.7573]], "relaxed_in": "r²SCAN", "starting_structure": "a calculated one from the Alexandria database"}, "ground_state": {"method": "r²SCAN", "program": "our DFT code", "energy_above_hull_meV_per_atom": 77, "magnetic_order": "none"}, "run_times": {"this_property": ["Our DFT code, r²SCAN single point with Bader charges (7 atoms, 525 k-points): 9 s on 16 vCPUs (AMD EPYC)."]}}